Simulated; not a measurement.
{"formula": "MgAg6Zn5", "space_group": "Immm", "property": "electric field gradients and quadrupole couplings", "method": {"name": "r²SCAN", "program": "dft", "known_error": "In our tests on 74 crystals, 83 quadrupole couplings of various elements lay typically 10% from the measured ones, and within 25% four times in five, though small ones can be far off."}, "notes": ["The gradients are for atoms at rest. Vzz is the tensor's principal value of largest size. A coupling is the size of eQVzz/h, for the isotope's tabulated quadrupole moment Q (Stone, IAEA, INDC(NDS)-0833, 2021). A site's number counts its element's sites in the structure's order."], "caution": "Some of these results are doubtful; see the notes after them.", "structure": {"cell": {"a": 4.441, "b": 6.449, "c": 13.283}, "sites": [["Mg", "2a", 0, 0, 0], ["Ag", "4h", 0, 0.2379, 0.5], ["Ag", "8l", 0, 0.2561, 0.171], ["Zn", "2d", 0.5, 0, 0.5], ["Zn", "4i", 0, 0, 0.3323], ["Zn", "4j", 0.5, 0, 0.1603]], "relaxed_in": "r²SCAN", "starting_structure": "a calculated one from the Alexandria database"}, "values": {"sites": {"Mg": {"Vzz_1e21_V_per_m2": 0.02}, "Ag1": {"Vzz_1e21_V_per_m2": 1.12, "asymmetry": 0.33}, "Ag2": {"Vzz_1e21_V_per_m2": 1.15, "asymmetry": 0.59}, "Zn1": {"Vzz_1e21_V_per_m2": 0.97, "asymmetry": 0.59, "Vzz_axis": "along c", "isotope": "67Zn", "quadrupole_coupling_size_MHz": 2.87, "highest_NQR_line_MHz": 0.811}, "Zn2": {"Vzz_1e21_V_per_m2": -0.12, "asymmetry": 0.88, "Vzz_axis": "along c", "isotope": "67Zn", "quadrupole_coupling_size_MHz": 0.36, "highest_NQR_line_MHz": 0.097}, "Zn3": {"Vzz_1e21_V_per_m2": -0.5, "asymmetry": 0.4, "Vzz_axis": "along c", "isotope": "67Zn", "quadrupole_coupling_size_MHz": 1.47, "highest_NQR_line_MHz": 0.429}}}, "ground_state": {"method": "r²SCAN", "program": "dft", "energy_above_hull_meV_per_atom": 15, "magnetic_order": "none"}, "notes_on_the_results": {"notes": ["At Zn1, a coarser mesh of k-points changes the gradient by 9%.", "At Zn2, a coarser mesh of k-points changes the gradient by 16%.", "At Zn3, a coarser mesh of k-points changes the gradient by 11%.", "At Mg, Ag1 and Ag2, a coarser mesh of k-points may change the gradient by up to a quarter, or by 0.04 × 10²¹ V/m² where it is small.", "At Mg the asymmetry comes out as 0.81, and 25Mg's coupling and highest NQR line as 0.097 and 0.027 MHz. Only Vzz is given as a value, and it shows only that the gradient is near zero, since in a metal so small a one may be mostly the k-mesh's noise.", "Where the asymmetry is near 1, Vzz's sign and axis say little."]}, "run_times": {"this_property": ["r²SCAN single point with electric field gradients, 2 runs (12 atoms): 10 s (960 k-points) and 18 s (480 k-points) on 16 vCPUs (AMD EPYC)."]}}